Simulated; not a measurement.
{"material": "amorphous Ge₄₈Si₁₂Se₄₀", "nominal_atomic_percent": {"Ge": 48.0, "Se": 40.0, "Si": 12.0}, "how_its_cells_were_made": "A learned potential (a NEP) cooled 6 melts of about 100 atoms (starting temperature 1200 K) at 0.7 K/ps, under 0.3 GPa, and another, PET-MAD, annealed them. VASP, in r²SCAN+rVV10 without spin, then relaxed each glass's atoms and volume at 0 K. The melts were cooled under a load, which was chosen to bring six trial glasses near their measured densities. So fast a quench leaves more disorder than a real glass has, and the composition may really crystallise or unmix.", "cells": 6, "density": {"method": "The volume that VASP's r²SCAN+rVV10 gave after the learned potential's quench.", "known_error": "It was about 4% under the measured density in 32 chalcogenide glasses and films.", "g_per_cm3": 4.58}, "thermal_conductivity": {"method": "Calculated by the harmonic theory of Allen and Feldman, in r²SCAN+rVV10 without spin, by our plane-wave PAW DFT code. That relaxed each cell's atoms again at its volume, to 0.003 eV/Å, and found its force constants by perturbation theory, at 300 eV and Γ. They were interpolated to 4×4×4 wavevectors, with the long-ranged forces of the Born charges. Those forces are left out in cells 4 and 6, where the filled and empty levels at that k-point, which may be a defect's, lie within 0.5 eV, and the levels there are smeared by 0.05 eV. A mode's diffusivity sums its couplings to the others by the heat flux, and we gave that sum's delta function a Gaussian's standard deviation of 0.48 to 0.5 meV, which is four spacings of the lower half of the modes. The modes have Bose–Einstein statistics, and the structure is frozen at every temperature. Anharmonicity, the long free paths of sound waves, any electrons' heat and a film's interfaces are left out.", "known_error": "It usually reads low, and it failed its check on changes. For about 35 chalcogenide glasses and films at room temperature, it gave a median of about 0.75 of the measured value, and 0.6 to 1.15 for eight in ten. Most bulk selenides read about 0.7, as did Ge₂Sb₂Te₅, the best-measured film, while one laboratory's films and two Te-rich glasses mostly read high. It followed the changes among bulk Ge–Ga–Se glasses, but among like tellurides it did worse than assuming none. Other temperatures are unchecked, and many such glasses soften or crystallise below 600 K.", "numerical_tests": "In tests on about ten chalcogenide cells, another k-point moved the value at 300 K by up to 4%, and the recommended 500 eV by about 1% at most. Leaving out the Born charges' forces lowered it by 2 to 6%. VASP's force constants, with our own sum, gave 7% more in one cell. Twice the atoms moved GeSe₂'s by −1 ± 3%.", "at_300_k_w_per_m_k": 0.238, "its_standard_error_over_the_cells": 0.004, "by_cell_at_300_k_w_per_m_k": {"1": 0.246, "2": 0.241, "3": 0.238, "4": 0.243, "5": 0.22, "6": 0.242}, "thermal_diffusivity_at_300_k_mm2_per_s": 0.157, "by_temperature_w_per_m_k": {"100 K": 0.206, "150 K": 0.224, "200 K": 0.232, "250 K": 0.236, "300 K": 0.238, "400 K": 0.241, "500 K": 0.242, "600 K": 0.242}}, "minimum_thermal_conductivity": {"method": "Cahill and Pohl's formula, for comparison, with the speeds of sound from Voigt's averages of VASP's r²SCAN+rVV10 elastic constants. For those a learned potential proposed how the ions follow a strain.", "known_error": "It reads high. For about 35 chalcogenides, the value at 300 K was a median 1.3 times the measured one, and 1.1 to 2.1 for eight in ten. Such cells' Young's moduli average about 14% under the measured ones, so the speeds are probably a little low.", "longitudinal_and_transverse_speeds_km_per_s": [3.41, 1.98], "at_300_k_w_per_m_k": 0.46, "at_high_temperature_w_per_m_k": 0.48}, "thermodynamics": {"method": "Our harmonic sums over the same r²SCAN+rVV10 modes of our DFT code, at constant volume.", "known_error": "They weren't checked against measurements. They leave out anharmonicity, expansion, the glass transition and the configurational entropy.", "heat_capacity_j_per_g_k": {"100 K": 0.226, "150 K": 0.278, "200 K": 0.306, "250 K": 0.322, "300 K": 0.332, "400 K": 0.342, "500 K": 0.347, "600 K": 0.35}, "vibrational_entropy_at_300_k_j_per_k_and_mole_of_atoms": 36.2, "zero_point_energy_mev_per_atom": 32.0}, "vibrations": {"method": "Our sums over the same harmonic r²SCAN+rVV10 modes and Allen–Feldman diffusivities of our DFT code, with the cells pooled. A participation ratio is 1 where all atoms share a mode's energy equally.", "known_error": "They weren't checked against measurements. In four cells of various glasses, VASP's wavenumbers agreed within about 5 cm⁻¹ (root mean square). So small a cell describes the lowest band poorly, and overstates a localised mode's participation ratio.", "columns": ["per cent of the modes", "their mean diffusivity in mm²/s", "per cent of the conductivity at 300 K", "their mean participation ratio at Γ", "per cent of the infrared intensity at Γ, by the Born charges of cells 1, 2, 3 and 5"], "by_wavenumber_per_cm": {"0 to 50": [8.3, 0.456, 26.0, 0.37, 2.9], "50 to 100": [25.7, 0.25, 43.7, 0.47, 8.6], "100 to 150": [16.4, 0.145, 15.8, 0.4, 10.9], "150 to 200": [12.8, 0.098, 8.1, 0.28, 14.7], "200 to 250": [15.2, 0.049, 4.7, 0.21, 18.5], "250 to 300": [10.0, 0.022, 1.3, 0.12, 9.8], "300 to 350": [1.8, 0.004, 0.0, 0.04, 3.4], "350 to 400": [4.6, 0.009, 0.2, 0.04, 14.9], "400 to 450": [3.9, 0.008, 0.2, 0.04, 13.1], "450 to 500": [1.2, 0.002, 0.0, 0.03, 3.1], "500 to 550": [0.2, 0.0, 0.0, 0.02, 0.1]}}, "dielectric_response": {"method": "Perturbation theory in r²SCAN+rVV10 by our DFT code, on one shifted k-point, with the ions' part from the harmonic modes at Γ. One soft mode can dominate that part in a cell, so these are medians over cells 1, 2, 3 and 5.", "known_error": "These weren't checked against measurements, and defect levels in a quenched cell's gap can inflate them. In 99 chalcogenide cells the electronic constant was a median 6% above that of a method in VASP, and the static one 9%. In cells 1, 2, 3 and 5, the program warned that the k-points may be too few for this response.", "electronic_dielectric_constant": 14.6, "static_dielectric_constant": 23.6, "mean_born_charges_e": {"Ge": 1.15, "Se": -1.96, "Si": 1.8}}, "run_times": ["r²SCAN+rVV10 relaxation, perturbation theory with a field and Allen–Feldman sums in our DFT code, 4 runs (100 atoms): 709 to 935 s each on 16 vCPUs (AMD EPYC).", "r²SCAN+rVV10 relaxation, perturbation theory and Allen–Feldman sums in our DFT code, 2 runs (100 atoms): 694 to 756 s each on 16 vCPUs (AMD EPYC)."]}